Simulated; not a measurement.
{"formula": "C14H10Br2Cu2N4", "space_group": "C2/c", "property": "relaxed structure and formation energy", "method": {"name": "r²SCAN+rVV10", "program": "dft", "known_error": "On molecular and organic crystals with hydrogen in our tests, none with a Hubbard U, it put 14 formation energies 0.1 eV per atom below their measured enthalpies, and made volumes 5% too small, on average. Its competing phases and elements may have used any of our builds. Put on one zero, their energies agreed within 0.13 meV per atom in nine of ten, but about one magnetic run in fifty ended in another state."}, "notes": ["The hull is built from a list of measured and predicted phases of these elements, in the same method. Most of those were relaxed by a learned potential and then loosely by DFT, which in a few left the potential's cell as it was.", "In our tests the cohesive energies of 22 transition metals missed by 0.4 eV per atom on average, and a compound carries its elements' errors in proportion.", "The formation energy leaves out zero-point energy, which matters with so much hydrogen.", "An organic compound can lie far above the hull and still keep, since its bonds change only over high barriers.", "The groups are judged by their atoms' distances, and leave out bonds to metals.", "A label such as C1 counts that element's sites, in the structure's order.", "The formation energy is relative to fcc Cu, graphite, N₂ molecules, H₂ molecules and solid Br₂.", "Our list of phases has no other structure of this formula, so none was compared.", "r²SCAN binds monovalent Cu in halides too weakly against divalent Cu and the metal, by 0.3 to 0.5 eV for each Cu atom in our tests against measurement. So it makes the real CuCl, CuBr and CuI unstable, and halides with less Cu too stable.", "r²SCAN+rVV10 puts Cu's and Ag's filled d levels too high, so such a compound's gap is typically 0.6 to 1.1 eV too narrow, and can close."], "values": {"formation_energy_eV_per_atom": -0.014, "energy_above_hull_meV_per_atom": 246, "cohesive_energy_eV_per_atom": 5.07, "band_gap_eV": 0.76, "gap_is_direct": true, "least_direct_gap_eV": 0.76, "density_g_per_cm3": 2.28, "volume_Å3_per_atom": 11.84, "magnetic_order": "none", "covalent_groups_of_non_metals_per_formula_unit": {"C14H10N4": 1}, "dimensions_of_bonding": 1, "is_polar": false, "nearest_neighbours_Å": {"C–H": 1.08, "C–N": 1.33, "Cu–N": 1.99, "Cu–Br": 2.42}, "neighbours": {"Cu": "2 N at 1.99 and 2.01 Å (82° apart), 2 Br at 2.42 and 2.47 Å and 1 Cu at 2.52 Å [CuN₂Br₂, with angles of 82 to 129°]", "C1 and C4": "1 H at 1.08 Å, 1 N at 1.33 to 1.34 Å and 1 C at 1.38 Å (N–C–C 121 to 123°)", "C2 and C3": "1 N at 1.35 Å and 2 C at 1.39 to 1.47 Å", "C5, C6 and C7": "1 H at 1.08 Å and 2 C at 1.38 to 1.39 Å (C–C–C 119°)", "N1 and N2": "2 C at 1.33 to 1.35 Å (119° apart) and 1 Cu at 1.99 to 2.01 Å", "H1, H2, H3, H4 and H5": "1 C at 1.08 Å", "Br": "2 Cu at 2.42 and 2.47 Å (62° apart)"}, "lowest_mixture_of_other_formulas": [{"formula": "C", "share_of_atoms": 0.406}, {"formula": "NH4Br", "space_group": "P-43m", "share_of_atoms": 0.375, "formation_energy_eV_per_atom": -0.6, "structure_is_from": "the Materials Project"}, {"formula": "C3H6N6", "space_group": "P2_1/c", "share_of_atoms": 0.156, "formation_energy_eV_per_atom": -0.23}, {"formula": "Cu", "share_of_atoms": 0.062}], "energy_above_that_mixture_meV_per_atom": 246}, "structure": {"cell": {"a": 10.616, "b": 16.894, "c": 9.164, "beta": 112.8}, "sites": [["Cu", "8f", 0.02, 0.1578, 0.1233], ["C", "8f", 0.0017, 0.0735, 0.8263], ["C", "8f", 0.0206, 0.2098, 0.8331], ["C", "8f", 0.0727, 0.2777, 0.9394], ["C", "8f", 0.1266, 0.3252, 0.1937], ["C", "8f", 0.1272, 0.3452, 0.8986], ["C", "8f", 0.1727, 0.3963, 0.1576], ["C", "8f", 0.1733, 0.4062, 0.0072], ["N", "8f", 0.0194, 0.1408, 0.9076], ["N", "8f", 0.0735, 0.268, 0.0862], ["H", "8f", -0.0045, 0.0185, 0.884], ["H", "8f", 0.1308, 0.3131, 0.3117], ["H", "8f", 0.1349, 0.3496, 0.7846], ["H", "8f", 0.2095, 0.4423, 0.2465], ["H", "8f", 0.2132, 0.4601, 0.9774], ["Br", "8f", 0.1952, 0.1108, 0.3757]], "relaxed_in": "r²SCAN+rVV10", "before_relaxation": {"source": "a measured one from the Crystallography Open Database", "space_group": "C2/c", "cell": {"a": 10.884, "b": 16.713, "c": 9.307, "beta": 113.2}, "sites": [["Cu", "8f", 0.0228, 0.1585, 0.1251], ["C", "8f", 0.0054, 0.0731, 0.8273], ["C", "8f", 0.021, 0.2108, 0.8323], ["C", "8f", 0.0721, 0.2808, 0.9371], ["C", "8f", 0.1231, 0.3305, 0.1855], ["C", "8f", 0.1266, 0.3478, 0.896], ["C", "8f", 0.1711, 0.4015, 0.1495], ["C", "8f", 0.1727, 0.4098, 0.0017], ["N", "8f", 0.0239, 0.141, 0.9072], ["N", "8f", 0.0716, 0.2721, 0.0815], ["H", "8f", 0.011, 0.025, 0.89], ["H", "8f", 0.129, 0.324, 0.286], ["H", "8f", 0.129, 0.353, 0.801], ["H", "8f", 0.2, 0.443, 0.229], ["H", "8f", 0.208, 0.449, 0.98], ["Br", "8f", 0.1935, 0.115, 0.3776]]}}, "measured": ["Measured at 115 K: a = 10.884 Å, b = 16.713 Å, c = 9.307 Å and β = 113.20° (Inorganic Chemistry, 1999; COD 4322051). The relaxed volume is 2.6% smaller. In the measured cell, the relaxed fractional coordinates put every atom but H within 0.12 Å of its measured place, and every H within 0.30 Å. A measured place of H is often rough, above all where it was found with X-rays, which hardly see H and put it too near the atom that it is bonded to."], "notes_on_the_results": {"notes": ["DFT reaches this structure both by itself and after a learned potential has taken the relaxation's first steps. No distortion of lower symmetry was looked for, except any that an order of spins or orbitals brings, so the crystal may be unstable against one.", "Through its 2 N and 2 Br, Cu shares an edge with 1 Cu. That count leaves out C.", "The strongest bonds, judged by their lengths, form chains, and the shortest contact between those is H–H at 2.18 Å. Between atoms other than H it is C–N at 3.15 Å.", "No moments survive from a start with parallel spins.", "The band gap is direct, at the zone-boundary point k = (0, 1, 0). Here k is in the reciprocal axes of the conventional cell."]}, "run_times": {"relaxation_and_ground_state": ["The learned potential PET-MAD, first guess at the structure, which DFT may not use (64 atoms): 34 s on 4 vCPUs (AMD EPYC).", "r²SCAN+rVV10 single point, 4 runs (64 atoms): from 18 s to 26 s (both of those: 18 k-points, spin-polarised) on 16 vCPUs (AMD EPYC), summing to 88 s.", "r²SCAN+rVV10 relaxation, 5 runs (64 atoms): from 21 s (30 k-points, 2 steps) to 41 s (24 k-points, 12 steps) on 16 vCPUs (AMD EPYC), summing to 2.3 min.", "r²SCAN+rVV10 single point with band energies, 2 runs (64 atoms, 36 k-points): 19 s (bands at 6 k-points) and 47 s (bands at 72 k-points) on 16 vCPUs (AMD EPYC).", "Together these used 80 vCPU-minutes."]}}